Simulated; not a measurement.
{"formula": "BiSiTe3", "space_group": "R-3", "property": "refractive index and optical absorption", "method": {"name": "r²SCAN+rVV10 by independent particles, moved to HSE06's gap, without excitons, local fields, phonons or spin–orbit coupling", "program": "dft", "known_error": "In our test on PbTe, whose gap spin–orbit coupling nearly closes, this method falsely made it a solar cell of 28% efficiency."}, "notes": ["Local fields would lower the index and the absorption most for light polarised perpendicular to its layers. In our tests on four layered semiconductors, that index less the one within the layers was 0.2 to 0.6 too high, so a large birefringence may be half the real one, and a small one many times too small or of the wrong sign. If p, d or f levels of Bi and Te form a band edge, spin–orbit coupling mixes them, which can brighten a weak or forbidden transition, though not one that parity forbids, and can shrink the spread between polarisations.", "The onsets share the error of HSE06's gap. In our tests on 56 compounds of Tl, Pb or Bi, HSE06 without spin–orbit coupling missed the measured gap by 0.5 eV on average, and was usually too wide.", "Coordinates of k are in the reciprocal axes of the conventional cell.", "The remaining notes are on the crystal's structure and ground state.", "The ground state's two gaps alone don't show whether spin–orbit coupling has inverted the bands.", "Without spin–orbit coupling, the gap in r²SCAN+rVV10 of a compound of Pb, Bi or Po can be far wider than the real one, as it is in PbTe and Bi₂Te₃.", "With spin–orbit coupling a gap in r²SCAN+rVV10 is usually too narrow, unless the bands are inverted, so it needn't be nearer the real one than the gap without."], "caution": "Some of these results are doubtful; see the notes after them.", "structure": {"cell": {"a": 7.302, "c": 21.841}, "sites": [["Bi", "6c", 0, 0, 0.1671], ["Si", "6c", 0, 0, 0.4471], ["Te", "18f", 0.002, 0.3272, 0.591]], "relaxed_in": "r²SCAN+rVV10", "starting_structure": "a calculated one from the Open Quantum Materials Database"}, "values": {"refractive_index_at_long_wavelengths": 3.72, "electronic_permittivity": 13.9, "refractive_index_at_589_nm": 5.3, "refractive_index_at_589_nm_by_polarisation": {"across c": 5.58, "along c": 4.68}, "birefringence_at_long_wavelengths": 0.281, "birefringence_at_589_nm": 0.899, "abbe_number": null, "onset_of_direct_absorption_at_1_per_μm_eV": 1.57, "onset_above_band_gap_eV": 0.33, "onset_of_direct_absorption_at_10_per_μm_eV": 1.93, "direct_absorption_at_589_nm_per_μm": 17, "efficiency_of_an_ideal_solar_cell_0.5_μm_thick_by_direct_absorption_percent": 25.5}, "ground_state": {"method": "r²SCAN+rVV10", "program": "dft", "energy_above_hull_meV_per_atom": 0, "magnetic_order": "none"}, "notes_on_the_results": {"notes": ["Spin–orbit coupling takes much of HSE06's gap, so this spectrum, which lacks it, may be far from the real one.", "Every transition is moved up by 0.21 eV, which makes the least direct gap 1.24 eV, as in HSE06. That is also its band gap.", "The transition across r²SCAN+rVV10's least direct gap, at the zone-boundary point k = (0, 0, 1.5), is weak: its Kane energy 2|p|²/m is 0.94 eV, as a mean over polarisations (0.00 across c and 2.8 along c). The first transition at that point whose mean Kane energy is 1 eV or more lies 0.61 eV higher.", "Direct absorption that is under 1 per μm, but can still matter in a thick piece, begins at the least direct gap of 1.24 eV.", "Some polarisation reaches 1 per μm at 1.39 eV, and at 1.61 eV all of them do, a spread of 0.22 eV. By axis, it is first reached at 1.61 eV across c and 1.39 eV along c.", "Up to 8 eV, the mean ε₂, smoothed, has a peak of 28 at 3.0 eV.", "Light of 589 nm lies above the direct gap, so the index there is the real part of a complex one, which we haven't tested and which can change fast with the wavelength. The mean index doesn't rise from 656 nm to 486, where it is 4.96 and 4.76, so it has no Abbe number.", "Sunlight (AM1.5G) offers 38.1 mA/cm² above the band gap of 1.24 eV, of which a film 500 nm thick on a mirror, with no reflection at its front, absorbs 29.5. With only the radiative loss of a perfect absorber with that gap, a film's efficiency would be 25.5%.", "Spin–orbit coupling, which is left out, narrows the least direct gap by 0.84 eV, and may move the onsets by as much. A solar cell's efficiency could be far from this one.", "Spin–orbit coupling may invert these bands, which would make this spectrum's edge false."]}, "run_times": {"this_property": ["HSE06 single point with band energies (10 atoms, 4×4×4 k-mesh, bands at 2 k-points): 1.8 min on 16 vCPUs (AMD EPYC).", "r²SCAN+rVV10 single point with independent-particle optics, 2 runs (10 atoms, 4×4×4 k-mesh): 33 s (1 k-point for the optics, 17 empty bands) and 13 min (58 empty bands) on 4 vCPUs (AMD EPYC).", "Together these used 84 vCPU-minutes."]}}